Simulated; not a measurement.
{"material": "CaZn5", "structure_type": "space group P6/mmm", "space_group": "P6/mmm (191)", "method": "Plane-wave PAW DFT, on a perfect, fully ordered crystal. r²SCAN, PBEsol and RPBE each relaxed it at 0 K within its space group, and searched its primitive cell for a lower electronic or magnetic state. Each keeps its own lattice. The main method is r²SCAN, whose lattice and moments any further method takes, with no such search. Spin–orbit coupling is left out unless it's named. Each film or square line is a flawless single crystal at 295 K, with the bulk's bands, and with walls that are assumed to scatter every electron diffusely. Grain boundaries, liners, surface states and confinement are left out, so the narrowest widths only show that model's limit. It's solved in the relaxation-time approximation, in which each state takes the transport time of the nearest patch of the Fermi surface in the bulk's full Boltzmann solution for scattering by phonons. A mean is over 192 evenly spread orientations, as for long grains in series.", "lab_check": "This model passed its lab check on elemental metals' films. With diffuse faces the main method differed from 16 measured rises in resistivity of thin single-crystal films, of 6 elemental metals and nearly all from one laboratory, by 39% on average (12 too low), where our limit for passing is 50%, and gave about half of the one magnet's. It differed from 12 less certain values by a factor of 1.5 on average. An earlier study of this model missed a stricter limit on more films. Lines are unchecked. No compound has a firm check.", "conventional_cell_by_method": {"r²SCAN": {"a_A": 5.3158, "c_A": 4.1746}, "PBEsol": {"a_A": 5.2796, "c_A": 4.1569}, "RPBE": {"a_A": 5.4814, "c_A": 4.2957}}, "primitive_cell_in_r²SCAN": {"vectors_A": [[5.3158, 0.0, 0.0], [-2.6579, 4.6036, 0.0], [0.0, 0.0, 4.1746]], "fractional_sites": [["Ca", 0.0, 0.0, 0.0], ["Zn", 0.3333, 0.6667, 0.0], ["Zn", 0.6667, 0.3333, 0.0], ["Zn", 0.5, 0.0, 0.5], ["Zn", 0.0, 0.5, 0.5], ["Zn", 0.5, 0.5, 0.5]]}, "largest_difference_from_a_fuller_solution_on_the_Cartesian_axes_at_5_to_20_nm_percent": {"r²SCAN": 1.6, "PBEsol": 1.9, "RPBE": 2.0}, "widths_nm": [2, 3, 4, 5, 7, 10, 15, 20, 30, 50], "mean_resistivity_uohm_cm": {"r²SCAN": {"bulk": 12.5, "film": [42.3, 33.0, 28.2, 25.2, 21.6, 18.8, 16.6, 15.5, 14.5, 13.6], "line": [75.5, 54.6, 44.1, 37.7, 30.4, 24.8, 20.5, 18.4, 16.3, 14.7]}, "PBEsol": {"bulk": 12.3, "film": [41.2, 32.2, 27.5, 24.6, 21.1, 18.4, 16.3, 15.2, 14.2, 13.4], "line": [73.6, 53.3, 43.0, 36.8, 29.7, 24.3, 20.1, 18.0, 16.0, 14.4]}, "RPBE": {"bulk": 16.0, "film": [46.3, 36.8, 31.8, 28.7, 25.1, 22.3, 20.1, 19.0, 17.9, 17.1], "line": [79.4, 58.3, 47.7, 41.2, 33.8, 28.3, 24.0, 21.8, 19.8, 18.2]}}, "least_and_most_of_the_orientations_tried_in_r²SCAN_uohm_cm": {"film": {"5 nm": [15.2, 33.5], "10 nm": [12.3, 22.4], "20 nm": [10.7, 17.7]}, "line": {"5 nm": [21.1, 43.7], "10 nm": [15.3, 27.8], "20 nm": [12.2, 20.0]}}, "by_top_face_in_r²SCAN_uohm_cm": {"(0001), with the current along [11-20]": {"film": {"5 nm": 19.6, "10 nm": 17.1, "20 nm": 15.7}, "line": {"5 nm": 28.7, "10 nm": 22.0, "20 nm": 18.3}}, "(0001), with the current at right angles to [11-20]": {"film": {"5 nm": 19.6, "10 nm": 17.1, "20 nm": 15.7}, "line": {"5 nm": 37.7, "10 nm": 25.4, "20 nm": 19.4}}, "(10-10), with the current along [0001]": {"film": {"5 nm": 15.3, "10 nm": 12.3, "20 nm": 10.7}, "line": {"5 nm": 21.1, "10 nm": 15.3, "20 nm": 12.2}}, "(10-10), with the current at right angles to [0001]": {"film": {"5 nm": 22.5, "10 nm": 18.8, "20 nm": 16.6}, "line": {"5 nm": 28.7, "10 nm": 22.0, "20 nm": 18.3}}, "(11-20), with the current along [0001]": {"film": {"5 nm": 15.2, "10 nm": 12.3, "20 nm": 10.7}, "line": {"5 nm": 21.1, "10 nm": 15.3, "20 nm": 12.2}}, "(11-20), with the current at right angles to [0001]": {"film": {"5 nm": 30.4, "10 nm": 21.9, "20 nm": 17.7}, "line": {"5 nm": 37.7, "10 nm": 25.4, "20 nm": 19.4}}, "(10-11), with the current along [-12-10]": {"film": {"5 nm": 23.0, "10 nm": 18.9, "20 nm": 16.6}, "line": {"5 nm": 29.1, "10 nm": 22.3, "20 nm": 18.5}}, "(10-11), with the current at right angles to [-12-10]": {"film": {"5 nm": 33.5, "10 nm": 22.4, "20 nm": 16.8}, "line": {"5 nm": 42.8, "10 nm": 26.9, "20 nm": 19.0}}}, "mean_resistivity_of_a_10_nm_line": {"range_across_methods_as_percent_of_their_mean": 15.0, "over_copper's_in_the_same_functional": {"r²SCAN": 3.06, "PBEsol": 3.03, "RPBE": 3.26}}, "mean_resistivity_of_a_5_nm_line": {"range_across_methods_as_percent_of_their_mean": 11.0, "over_copper's_in_the_same_functional": {"r²SCAN": 2.6, "PBEsol": 2.56, "RPBE": 2.67}}, "run_times": ["r²SCAN relaxation of the crystal, with a search for lower electronic states, in the DFT code (6 atoms): 48 s on 32 vCPUs (AMD EPYC 9755).", "PBEsol relaxation of the crystal, with a search for lower electronic states, in the DFT code (6 atoms): 20 s on 32 vCPUs (AMD EPYC).", "RPBE relaxation of the crystal, with a search for lower electronic states, in the DFT code (6 atoms): 36 s on 32 vCPUs (Intel Xeon).", "r²SCAN phonons and phonon-limited resistivity, in the DFT code (6 atoms): 545 s on 32 vCPUs (AMD EPYC).", "PBEsol phonons and phonon-limited resistivity, in the DFT code (6 atoms): 428 s on 32 vCPUs (AMD EPYC).", "RPBE phonons and phonon-limited resistivity, in the DFT code (6 atoms): 812 s on 32 vCPUs (AMD EPYC)."]}